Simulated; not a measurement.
{"formula": "Rb2NpO4", "space_group": "I4/mmm", "property": "magnetic ground state among collinear orders", "method": {"name": "r²SCAN", "program": "dft", "known_error": "On compounds of Ce, Yb and the actinides in our tests, it told rightly whether a magnet has a net moment or is an antiferromagnet in 29 of 41, and gave moments to 30 of 43 that have no magnetic order."}, "notes": ["The moments are spins alone, and a site's is that within a sphere whose radius is about 0.4 of its atom's shortest bond.", "A label such as O2 counts that element's sites, in the structure's order.", "The values with spin–orbit coupling rest on a further run, with no atom moved and the spins started along c. All the others leave it out. A small change in an actinide's spin doesn't show that the coupling matters little.", "A partly filled 5f shell has several states in r²SCAN, and a calculation can end in one that is up to 0.1 eV per atom above the lowest, with another gap and another ranking of the magnetic orders.", "The moments on neptunium are the spins alone, without the orbital moment, which opposes the spin and is usually as large or larger. The real moments on neptunium, and their order, may be quite different, or they may vanish.", "r²SCAN puts the filled 5f levels of neptunium too high and the empty ones too low, so the real gap may be much wider than r²SCAN's, as it was by 1.5 to 2 eV in our tests of three dioxides.", "With spin–orbit coupling a gap in r²SCAN is usually too narrow, so it needn't be nearer the real one than the gap without."], "caution": "Some of these results are doubtful; see the notes after them.", "structure": {"cell": {"a": 4.333, "c": 13.879}, "sites": [["Rb", "4e", 0, 0, 0.3477], ["Np", "2a", 0, 0, 0], ["O", "4c", 0, 0.5, 0], ["O", "4e", 0, 0, 0.1373]], "relaxed_in": "r²SCAN", "starting_structure": "a calculated one from the Materials Project"}, "values": {"magnetic_order": "antiferromagnetic", "kind_of_order_is_decided_in_this_method": true, "net_moment_μB_per_formula_unit": 0.0, "site_moments_μB": {"Np": [0.94, -0.94], "O2": [0.04, -0.04]}, "with_spin_orbit": {"sizes_of_spin_moments_μB": {"Np": 0.89}}, "without_it_on_the_same_k_points": {"sizes_of_spin_moments_μB": {"Np": 0.94}}, "list_of_orders": [{"order": "the ground state's order (spins opposed in all of the Np–Np pairs at 4.33 Å and half at 7.59 Å)", "energy_meV_per_magnetic_atom": -13.2}, {"order": "spins opposed in half of the Np–Np pairs at 4.33 Å and half at 7.59 Å", "energy_meV_per_magnetic_atom": -6.5}, {"order": "parallel spins", "energy_meV_per_magnetic_atom": 0}, {"order": "spins opposed in none of the Np–Np pairs at 4.33 Å and all at 7.59 Å", "energy_meV_per_magnetic_atom": 0.1}]}, "ground_state": {"method": "r²SCAN", "program": "dft", "energy_above_hull_meV_per_atom": 0}, "notes_on_the_results": {"notes": ["By their coarse meshes of k-points, the list's energies can be several meV off.", "Spins are opposed in all of the Np–Np pairs at 4.33 Å and in none at 6.13 Å. The spins form alternating (110) layers, 3.1 Å apart. The pairs that O bridges at over 140° are Np–O–Np at 4.33 Å (180°), all opposed.", "This is the lowest state found from five collinear starts. The list's distances and energies, per Np, are from rougher runs with fewer k-points, on the structure relaxed from parallel spins. With the full k-points, and relaxed only where that promised a gain, this state lies 13.2 meV per Np below parallel spins. Relaxing this order promised next to no gain, so its structure is the one to which the parallel start relaxed. The list leaves out the state without moments, which lies at +646."]}}